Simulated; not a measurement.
{"formula": "AgGaTe2", "space_group": "I-42d", "property": "the optical frequencies, with the atoms that move in each", "method": {"name": "lattice dynamics at Γ, starting from the crystal as relaxed in PBE+D3", "program": "our DFT code", "run_in": "PBE+D3", "as_run": ["Our DFT code calculated the vibrations at Γ by perturbation theory in PBE+D3, for the relaxed crystal."], "in_general": "The harmonic frequencies at the zone centre of the primitive cell are calculated in the ground state's own method and magnetic order, for a metal or an insulator. They leave out the longitudinal shift, anharmonicity and the rest of the zone, so they can't show that a crystal is stable. Against 15 or more crystals' measurements, r²SCAN's and HSE06's highest frequency was typically 2 or 3% off, more if soft. Our DFT code gives the force constants, or VASP the forces on displaced atoms, from which our own scripts take them. The scripts impose the crystal's symmetry and the acoustic sum rule, and find the modes."}, "notes": ["Our DFT code calculated the vibrations at Γ by perturbation theory in PBE+D3, for the relaxed crystal."], "values": {"lowest_optical_vibration_at_Γ_in_cm⁻¹": 25, "highest_vibration_at_Γ_without_the_longitudinal_shift_in_cm⁻¹": 202}, "structure": {"cell": {"a": 6.316, "c": 12.108}, "sites": [["Ag", "4a", 0, 0, 0], ["Ga", "4b", 0, 0, 0.5], ["Te", "8d", 0.2656, 0.25, 0.125]], "relaxed_in": "PBE+D3", "starting_structure": "a measured one from the Crystallography Open Database"}, "notes_on_the_results": {"notes": ["Optical vibrations at Γ in cm⁻¹, each with the element that has the largest share of its kinetic energy: 25 (×2, 51% Ag), 50 (38% Te), 56 (58% Ag), 61 (×2, 52% Te), 119 (×2, 65% Ag), 126 (100% Te), 128 (100% Te), 132 (43% Te), 139 (59% Te), 139 (100% Te), 143 (×2, 56% Te), 196 (×2, 60% Ga), 196 (57% Ga), 202 (75% Ga), 202 (×2, 75% Ga). In a polar crystal these are the transverse frequencies.", "Each element's frequency in cm⁻¹, if one of its atoms moved in every primitive cell, all in step, with the other atoms held, as a root mean square over sites and directions: Ag 96, Ga 168 and Te 124. The root mean square of all the frequencies at Γ, with the three acoustic ones as zero, is 131 cm⁻¹."]}, "run_times": {"this_calculation": ["Our DFT code, PBE+D3 DFPT Γ-point phonons with their ground state, 2 runs (8 atoms): 2.0 min (147 k-points) and 15 min (800 k-points) on 16 vCPUs (AMD EPYC)."]}}